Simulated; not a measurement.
{"formula": "Ba5Sr2Au2", "space_group": "P-3m1", "property": "electric field gradients and quadrupole couplings", "method": {"name": "r²SCAN", "program": "dft", "known_error": "In our tests on 74 crystals, none a known magnet or with a U, 83 quadrupole couplings lay typically 10% from the measured ones, but small ones can be far off, and in four salts with nearly degenerate d orbitals Fe's Mössbauer splittings were mostly 1.6 to 3 times too large."}, "notes": ["Spin–orbit coupling is left out, which can move the gradients at and beside Au. In our tests it moved some heavy elements' by next to nothing, and Bi's in Bi₂Se₃ by over half.", "The gradients are those of the magnetic state, whose order, uneven filling of the orbitals or slight distortion can give a site a gradient or an asymmetry that the structure's symmetry forbids."], "caution": "Some of these results are doubtful; see the notes after them.", "structure": {"cell": {"a": 4.613, "c": 25.999}, "sites": [["Ba", "1a", 0, 0, 0], ["Ba", "2d", "1/3", "2/3", 0.1481], ["Ba", "2d", "1/3", "2/3", 0.5714], ["Sr", "2c", 0, 0, 0.2913], ["Au", "2d", "1/3", "2/3", 0.9234]], "relaxed_in": "r²SCAN", "starting_structure": "a calculated one from the Alexandria database"}, "values": {"sites": null}, "ground_state": {"method": "r²SCAN", "program": "dft", "energy_above_hull_meV_per_atom": 49, "magnetic_order": "antiferromagnetic"}, "notes_on_the_results": {"notes": ["The gradients are for atoms at rest. Vzz is the tensor's principal value of largest size, in 10²¹ V/m², and η its asymmetry. C_Q is the size of eQVzz/h, for ¹⁹⁷Au, which has spin 3/2 and Q = +547 mb (Stone, IAEA, INDC(NDS)-0833, 2021). A site's number counts its element's sites in the structure's order. None is given as a value, since a gradient at Au didn't settle.", "The gradient at Au didn't settle, since its Vzz of about +0.37 changes by 1.66 on a coarser mesh of k-points.", "Vzz at other sites: Ba1 −2.59, Ba2 +0.10, Ba3 +1.94, Sr +0.03. Vzz at Ba2, Ba3 and Sr is unsure, since it changes much with the k-points.", "At another element's site that isn't called unsure, a coarser mesh of k-points may change the gradient by up to a quarter, or by 0.04 × 10²¹ V/m² where it is small.", "The remaining notes are on the crystal's structure and ground state.", "Only some starts reach its moments, and DFT often gives such a metal moments that the real one lacks, so this one's may not be real."]}, "run_times": {"this_property": ["r²SCAN single point with electric field gradients, with its SCF unconverged, 2 runs (18 atoms, 225 k-points, spin-polarised, 800 eV cutoff): 19 to 41 min each on 16 vCPUs (Intel Xeon).", "r²SCAN single point with electric field gradients (18 atoms, 225 k-points, spin-polarised, 800 eV cutoff): 26 min on 32 vCPUs (Intel Xeon).", "r²SCAN single point with electric field gradients (18 atoms, 121 k-points, spin-polarised, 800 eV cutoff): 12 min on 16 vCPUs (Intel Xeon).", "Together these used 33 vCPU-hours."]}}